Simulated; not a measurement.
{"formula": "HfC", "space_group": "Fm-3m", "property": "relaxed structure and ground state", "method": {"name": "PBE0", "program": "dft", "in_general": "The crystal is relaxed with density functional theory in a plane-wave PAW code, using PBE0, a hybrid functional with a quarter of exact exchange, with spin. DFT starts from a learned potential's guess (PET-MAD or PET-OMat) where that lies near the starting structure, and from the starting structure too where the guess goes far. A few collinear magnetic orders are tried wherever a moment survives, and the relaxation keeps the starting symmetry unless such an order lowers it. All this is at 0 K, for perfectly ordered crystals, without zero-point energy, spin–orbit coupling, a Hubbard U or long-range dispersion forces. Here r²SCAN relaxes each crystal first and searches its magnetic orders. PBE0 then relaxes it again on a coarser k-mesh, and its energy is corrected to the usual mesh by the change that r²SCAN shows between the two. In HSE06, where we tested it, that leaves an error of about 2 meV per atom in an insulator, and up to 20 in a metal. Where both functionals give a crystal no moments and a gap of over 0.15 eV, and r²SCAN shows that the coarser mesh displaces its structure, that is corrected in the same way."}, "notes": ["PBE0 began from r²SCAN's result, and ran on a coarser k-mesh. Its energy is corrected to the usual mesh by the change that r²SCAN shows between the two, which in a metal leaves it uncertain by 5 to 20 meV per atom."], "structure": {"cell": {"a": 4.642}, "sites": [["Hf", "4a", 0, 0, 0], ["C", "4b", 0.5, 0.5, 0.5]], "relaxed_in": "PBE0", "starting_structure": "a calculated one from the Materials Project", "before_relaxation": {"space_group": "Fm-3m", "cell": {"a": 4.634}, "sites": [["Hf", "4a", 0, 0, 0], ["C", "4b", 0.5, 0.5, 0.5]]}}, "values": {"volume_Å3_per_atom": 12.5, "density_g_per_cm3": 12.65, "formation_energy_eV_per_atom": -1.025, "band_gap_eV": 0.0, "magnetic_order": "none"}, "notes_on_the_results": {"notes": ["Relaxed HfC: space group Fm-3m, 2 atoms in the primitive cell, 12.50 Å³ per atom, 12.65 g/cm³", "Neighbours: Hf has 6 C at 2.32 Å and 12 Hf at 3.28 Å [HfC₆ octahedron]. C has 6 Hf at 2.32 Å.", "Formation energy: −1.025 eV per atom, from hcp Hf (space group P6_3/mmc) and graphite (space group P6_3/mmc).", "Magnetism: no moments. No lower state with moments came from a search in r²SCAN.", "r²SCAN had relaxed the crystal to 12.49 Å³ per atom.", "Band gap (PBE0): none, so it is a metal."]}, "run_times": {"this_calculation": ["r²SCAN single point, 6 runs (2 atoms): from 1 s (12×12×12 k-mesh) to 6 s (13×13×13 k-mesh, spin-polarised, light settings) on 4 vCPUs, summing to 19 s.", "r²SCAN relaxation, 2 runs (2 atoms, 4 steps): 6 s (15×15×15 k-mesh) and 12 s (20×20×20 k-mesh) on 4 vCPUs (Intel Xeon).", "PBE0 relaxation (2 atoms, 12×12×12 k-mesh, 4 steps): 76 s on 16 vCPUs (AMD EPYC).", "Together these used 23 vCPU-minutes."]}}